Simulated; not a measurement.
{"series": "Substitutional In at the Lomer edge dislocation in diamond-cubic elements", "what_changes": "the host", "about": "These values are gathered from the members' own records, and the series may have further members that aren't given here. A pair of members is compared in the methods that have both. The methods disagree on it if two put it in opposite orders, each by more than any stated margin, and it's otherwise too close to tell if one is within that margin. Signs are counted likewise. A percentage is null where the mean size is within the margin. Agreement between methods doesn't show that they're right.", "quantities": [{"quantity": "the binding energy at the best place found, with the Fermi level at mid-gap unless a note says otherwise, in eV (positive for attraction)", "methods_and_checks": ["Plane-wave PAW DFT, on periodic arrays of dislocations 1 to 4 nm apart. r²SCAN relaxed the structures, and the other methods are single points. This kind of calculation missed its small check against measurements. In Si, r²SCAN binds neutral O 44% and neutral B 90% more strongly than measured, and neutral Au 53% more weakly, though measurements average over sites. A weaker check of sites, mostly against images of nitride alloys, passed with 9 of 10: in eight cases in GaN, AlN and diamond (four from one experiment) r²SCAN puts the solute on the observed side of the core, as its size alone would, and in GaN it picks the dislocation that gathers more Al, but not the one that gathers more Mg. Binding energies in other hosts, and the charge levels, are unchecked."], "members": [{"member": "Si", "note": "Its charge is −1 at the core and −1 in the perfect crystal. Its record lists doubts.", "r²SCAN": 1.5, "HSE06": 1.54, "dielectric-dependent r²SCAN hybrid": 1.53}, {"member": "Ge", "note": "Its charge is −1 at the core and −1 in the perfect crystal. Its Fermi level is 12% of the way up the gap. In r²SCAN the clean cell would itself take up charge at that Fermi level, so the neutral line isn't the true reference there. Its record lists other doubts.", "r²SCAN": 1.16, "HSE06": 1.2, "dielectric-dependent r²SCAN hybrid": 1.19}], "agreement": {"margin": 0.03, "all methods": {"on_each_member's_sign": {"agree": 2, "disagree": 0}, "on_each_pair's_order": {"agree": 1, "disagree": 0}}, "HSE06 against r²SCAN": {"on_each_member's_sign": {"agree": 2, "disagree": 0}, "on_each_pair's_order": {"agree": 1, "disagree": 0}, "mean_difference": 0.04, "mean_absolute_difference_as_percent_of_the_mean_size": 3.0, "mean_absolute_difference_in_changes_between_members_as_percent_of_their_mean_size": 0.0}, "dielectric-dependent r²SCAN hybrid against r²SCAN": {"on_each_member's_sign": {"agree": 2, "disagree": 0}, "on_each_pair's_order": {"agree": 1, "disagree": 0}, "mean_difference": 0.03, "mean_absolute_difference_as_percent_of_the_mean_size": 2.3, "mean_absolute_difference_in_changes_between_members_as_percent_of_their_mean_size": 0.0}}}]}